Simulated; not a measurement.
{"formula": "Cs5RbH6", "space_group": "C2/m", "property": "band gap", "method": {"name": "HSE06, without phonons or spin–orbit coupling, but for the values that name the coupling", "program": "dft", "known_error": "In our tests on 150 semiconductors to which it gave 1 to 4 eV, HSE06 missed the measured gap by 0.3 eV on average, and was up to about 1 eV too narrow in ionic ones."}, "notes": ["Coordinates of k are in the reciprocal axes of the conventional cell."], "values": {"band_gap_eV": 3.28, "gap_type": "direct", "valence_top_at": "Γ", "conduction_bottom_at": "Γ", "least_direct_gap_eV": 3.28, "band_gap_with_spin_orbit_eV": 3.28}, "structure": {"cell": {"a": 7.638, "b": 13.224, "c": 7.632, "beta": 109.51}, "sites": [["Cs", "2a", 0, 0, 0], ["Cs", "4g", 0, 0.3316, 0], ["Cs", "4h", 0, 0.1666, 0.5], ["Rb", "2d", 0, 0.5, 0.5], ["H", "4i", 0.2601, 0, 0.745], ["H", "8j", 0.2421, 0.3392, 0.7439]], "relaxed_in": "r²SCAN+rVV10", "starting_structure": "a calculated one from the Alexandria database"}, "ground_state": {"method": "r²SCAN+rVV10", "program": "dft", "energy_above_hull_meV_per_atom": 8, "band_gap_eV": 2.61, "magnetic_order": "none"}, "notes_on_the_results": {"notes": ["The valence bands are as high at the zone-boundary point k = (0, 1, 0), to within 0.01 eV.", "Spin–orbit coupling doesn't change the gap in r²SCAN on this structure, and so is taken not to change HSE06's."]}, "run_times": {"this_property": ["HSE06 single point with band energies (12 atoms, 3×3×3 k-mesh, bands at 2 k-points): 11 s on 16 vCPUs (Intel Xeon).", "r²SCAN single point, 2 runs (12 atoms): 8 s (3×3×3 k-mesh) and 9 s (5×5×5 k-mesh) on 4 vCPUs.", "r²SCAN single point with band energies (12 atoms, 3×3×3 k-mesh, bands at 72 k-points): 5 s on 16 vCPUs (Intel Xeon).", "r²SCAN single point with band energies, 2 runs (12 atoms, 3×3×3 k-mesh): 8 s (bands at 15 k-points) and 14 s (bands at 34 k-points) on 4 vCPUs (Intel Xeon).", "r²SCAN+SOC single point with band energies (12 atoms, 3×3×3 k-mesh, with a search for the band edges over many further k-points): 14 s on 16 vCPUs (Intel Xeon).", "Together these used 11 vCPU-minutes.", "Of these, the runs added for a study of the band edges with spin–orbit coupling (methods run: r²SCAN, r²SCAN+SOC) used 7.7 vCPU-minutes.", "A calculation may also rest on runs that weren't added for it."]}}